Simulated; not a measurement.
{"formula": "CaYPdAg", "space_group": "F-43m", "property": "relaxed structure and formation energy", "method": {"name": "r²SCAN", "program": "dft", "known_error": "On alloys and other crystals with few anions or none in our tests, it missed measured formation enthalpies by 0.05 eV per atom and volumes by 1.5% on average. Its competing phases and elements may have used any of our builds. Put on one zero, their energies agreed within 0.13 meV per atom in nine of ten, but about one magnetic run in fifty ended in another state."}, "notes": ["A learned potential took the relaxation's first steps, and DFT finished it. No distortion of lower symmetry was looked for, except any that an order of spins or orbitals brings, so the crystal may be unstable against one.", "The hull is built from a list of measured and predicted phases of these elements, in the same method. Most of those were relaxed by a learned potential and then loosely by DFT, which in a few left the potential's cell as it was.", "In our tests the cohesive energies of 22 transition metals missed by 0.4 eV per atom on average, and a compound carries its elements' errors in proportion.", "The states at the Fermi level are averaged over about 0.1 eV.", "Our list of phases has no other structure of this formula, so none was compared."], "structure": {"cell": {"a": 7.121}, "sites": [["Ca", "4a", 0, 0, 0], ["Y", "4b", 0.5, 0.5, 0.5], ["Pd", "4c", 0.25, 0.25, 0.25], ["Ag", "4d", 0.75, 0.75, 0.75]], "relaxed_in": "r²SCAN", "before_relaxation": {"source": "a calculated one from the Alexandria database", "space_group": "F-43m", "cell": {"a": 7.171}, "sites": [["Ca", "4a", 0, 0, 0], ["Y", "4b", 0.5, 0.5, 0.5], ["Pd", "4c", 0.25, 0.25, 0.25], ["Ag", "4d", 0.75, 0.75, 0.75]]}}, "values": {"formation_energy_eV_per_atom": -0.521, "energy_above_hull_meV_per_atom": 94, "cohesive_energy_eV_per_atom": 3.81, "band_gap_eV": 0.0, "states_at_fermi_level_per_eV_per_atom": 0.61, "unenhanced_sommerfeld_coefficient_mJ_per_K2_per_mol_of_atoms": 1.43, "density_g_per_cm3": 6.31, "volume_Å3_per_atom": 22.57, "magnetic_order": "none", "dimensions_of_bonding": 3, "is_polar": false, "nearest_neighbours_Å": {"Ca–Ag": 3.08, "Ca–Pd": 3.08, "Y–Pd": 3.08}, "neighbours": {"Ca": "4 Pd at 3.08 Å, 4 Ag at 3.08 Å and 6 Y at 3.56 Å", "Y": "4 Pd at 3.08 Å, 4 Ag at 3.08 Å and 6 Ca at 3.56 Å", "Pd": "4 Ca at 3.08 Å, 4 Y at 3.08 Å and 6 Ag at 3.56 Å", "Ag": "4 Ca at 3.08 Å, 4 Y at 3.08 Å and 6 Pd at 3.56 Å"}, "lowest_mixture_of_other_formulas": [{"formula": "CaAg", "space_group": "Pnma", "share_of_atoms": 0.5, "formation_energy_eV_per_atom": -0.308, "structure_is_by_analogy": true}, {"formula": "YPd", "space_group": "Cmcm", "share_of_atoms": 0.5, "formation_energy_eV_per_atom": -0.921, "structure_is_from": "the Materials Project"}], "energy_above_that_mixture_meV_per_atom": 94}, "notes_on_the_results": {"notes": ["The formation energy is relative to fcc Ca, hcp Y (ferromagnetic in r²SCAN, unlike the real metal; the moments lower that metal by about 40 meV per Y atom), fcc Pd (ferromagnetic in r²SCAN, unlike the real metal; the moments lower that metal by about 10 meV per Pd atom) and fcc Ag.", "The CaAg in the mixture lies 2 meV per atom below a measured form, which is in space group Cmcm (COD 1509163).", "No lower state came from starting with parallel or opposed spins."]}, "run_times": {"relaxation_and_ground_state": ["The learned potential PET-MAD, first guess at the structure, which DFT may not use (4 atoms): 18 s on 4 vCPUs (AMD EPYC).", "r²SCAN single point, 9 runs: from 3 s (4 atoms, 7×7×7 k-mesh, light settings) to 43 s (8 atoms, 216 k-points, spin-polarised, light settings) on 4 vCPUs, summing to 2.1 min.", "r²SCAN relaxation, 2 runs (4 atoms, 4 steps): 6 s (432 k-points) and 14 s (13×13×13 k-mesh) on 4 vCPUs.", "r²SCAN single point with band energies (4 atoms, 8×8×8 k-mesh, bands at 96 k-points): 21 s on 4 vCPUs (Intel Xeon).", "Together these used 12 vCPU-minutes."]}}